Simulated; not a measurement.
{"formula": "RbHg2F", "space_group": "Cmcm", "property": "electric field gradients and quadrupole couplings", "method": {"name": "r²SCAN+rVV10", "program": "dft", "known_error": "These runs use's own PAW data, which differ from the ground state's."}, "notes": ["The gradients are for atoms at rest. Vzz is the tensor's principal value of largest size. A coupling is the size of eQVzz/h, for the isotope's tabulated quadrupole moment Q (Stone, IAEA, INDC(NDS)-0833, 2021). A site's number counts its element's sites in the structure's order.", "Spin–orbit coupling is left out, which can move the gradients at and beside Hg. In our tests it moved some heavy elements' by next to nothing, and Bi's in Bi₂Se₃ by over half."], "caution": "The crystal's structure or ground state is in some doubt; see the notes after the results.", "values": {"sites": {"Rb": {"Vzz_1e21_V_per_m2": 7.32, "asymmetry": 0.03, "isotope": "87Rb", "quadrupole_coupling_size_MHz": 23.6, "highest_NQR_line_MHz": 11.8}, "Hg1": {"Vzz_1e21_V_per_m2": 1.94, "asymmetry": 0.26, "Vzz_axis": "along b", "isotope": "201Hg", "quadrupole_coupling_size_MHz": 18.1, "highest_NQR_line_MHz": 9.17}, "Hg2": {"Vzz_1e21_V_per_m2": 5.88, "asymmetry": 0.27, "Vzz_axis": "along a", "isotope": "201Hg", "quadrupole_coupling_size_MHz": 55.0, "highest_NQR_line_MHz": 27.8}, "F": {"Vzz_1e21_V_per_m2": 1.48, "asymmetry": 0.1}}}, "structure": {"cell": {"a": 3.84, "b": 30.087, "c": 3.832}, "sites": [["Rb", "4c", 0, 0.2034, 0.25], ["Hg", "4c", 0, 0.5985, 0.25], ["Hg", "4c", 0, 0.9583, 0.25], ["F", "4c", 0, 0.2955, 0.25]], "relaxed_in": "r²SCAN+rVV10", "starting_structure": "a calculated one from the Alexandria database"}, "ground_state": {"method": "r²SCAN+rVV10", "program": "dft", "energy_above_hull_meV_per_atom": 132, "magnetic_order": "none"}, "notes_on_the_results": {"notes": ["We haven't compared a gradient at Hg1 and Hg2 with measurement, so the known error doesn't cover it.", "The remaining notes are on the crystal's structure and ground state.", "The crystal's strongest bonds, judged by their lengths, formed layers before its relaxation, and now form a three-dimensional network.", "In r²SCAN+rVV10, a gap as narrow as this crystal's is often half the real one, or less."]}, "run_times": {"this_property": ["r²SCAN+rVV10 single point with electric field gradients (8 atoms, 192 k-points): 32 s on 4 vCPUs (Intel Xeon)."]}}